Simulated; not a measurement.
{"formula": "Na2IrO3", "space_group": "C2/m", "property": "the optical frequencies, with the atoms that move in each", "method": {"name": "lattice dynamics at Γ, starting from the crystal as relaxed in MS2", "program": "VASP 6.6.1", "run_in": "MS2", "as_run": ["VASP calculated the vibrations at Γ from displacements in MS2, for the relaxed crystal, in its magnetic order."], "in_general": "The harmonic frequencies at the zone centre of the primitive cell are calculated in the ground state's own method and magnetic order, for a metal or an insulator. They leave out the longitudinal shift, anharmonicity and the rest of the zone, so they can't show that a crystal is stable. Against 15 or more crystals' measurements, r²SCAN's and HSE06's highest frequency was typically 2 or 3% off, more if soft. Our DFT code gives the force constants, or VASP the forces on displaced atoms, from which our own scripts take them. The scripts impose the crystal's symmetry and the acoustic sum rule, and find the modes.", "caveats": ["The ground state's runs didn't search the filling of the open d or f shell, so a state of lower energy, perhaps with a gap, may have been missed."]}, "notes": ["VASP calculated the vibrations at Γ from displacements in MS2, for the relaxed crystal, in its magnetic order."], "structure": {"cell": {"a": 5.463, "b": 9.439, "c": 5.55, "beta": 109.56}, "sites": [["Na", "2a", 0, 0, 0], ["Na", "2d", 0, 0.5, 0.5], ["Na", "4g", 0, 0.3402, 0], ["Ir", "4h", 0, 0.167, 0.5], ["O", "4i", 0.2025, 0, 0.7073], ["O", "8j", 0.2452, 0.1849, 0.2945]], "relaxed_in": "MS2", "starting_structure": "a calculated one from the Materials Project"}, "values": {"lowest_optical_vibration_at_Γ_in_cm⁻¹": 117, "highest_vibration_at_Γ_without_the_longitudinal_shift_in_cm⁻¹": 571}, "notes_on_the_results": {"notes": ["Optical vibrations at Γ in cm⁻¹, each with the element that has the largest share of its kinetic energy: 117 (87% Na), 147 (89% Na), 151 (77% Na), 156 (70% Ir), 172 (75% Na), 197 (62% Ir), 199 (87% Na), 205 (85% Ir), 209 (87% Na), 232 (71% Na), 236 (54% Na), 247 (83% Na), 261 (88% Na), 264 (96% Na), 276 (89% Na), 365 (97% O), 369 (68% O), 370 (86% O), 403 (90% O), 403 (91% O), 414 (97% O), 421 (84% O), 428 (74% O), 456 (94% O), 459 (96% O), 463 (96% O), 471 (100% O), 487 (99% O), 489 (99% O), 502 (81% O), 519 (92% O), 522 (91% O), 571 (100% O).", "Each element's frequency in cm⁻¹, if one of its atoms moved in every primitive cell, all in step, with the other atoms held, as a root mean square over sites and directions: Na 231, Ir 212 and O 439. The root mean square of all the frequencies at Γ, with the three acoustic ones as zero, is 349 cm⁻¹."]}, "run_times": {"this_calculation": ["VASP, MS2 forces in one displaced cell for Γ phonons, 30 runs (12 atoms, 9×9×9 k-mesh, spin-polarised): 18 min to 2.4 h each on 16 vCPUs, summing to 27 h."]}}